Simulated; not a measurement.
{"formula": "Y5GeS4", "space_group": "I4/m", "property": "relaxed structure and formation energy", "method": {"name": "r²SCAN", "program": "dft", "known_error": "On compounds other than oxides and halides in our tests, it missed measured formation enthalpies by 0.06 eV per atom and volumes by 1.6% on average. Its competing phases and elements may have used one too. Put on one zero, their energies agreed within 0.13 meV per atom in nine of ten, but about one magnetic run in fifty ended in another state."}, "notes": ["A learned potential took the relaxation's first steps, and DFT finished it. No distortion of lower symmetry was looked for, except any that an order of spins or orbitals brings, so the crystal may be unstable against one.", "The hull is built from a list of measured and predicted phases of these elements, in the same method. Most of those were relaxed by a learned potential and then loosely by DFT, which in a few left the potential's cell as it was.", "In our tests the cohesive energies of 22 transition metals missed by 0.4 eV per atom on average, and a compound carries its elements' errors in proportion.", "The states at the Fermi level are averaged over about 0.1 eV.", "A label such as Y1 counts that element's sites, in the structure's order.", "The formation energy is relative to hcp Y (ferromagnetic in r²SCAN, unlike the real metal; the moments lower that metal by about 40 meV per Y atom), diamond Ge and orthorhombic S₈.", "Our list of phases has no other structure of this formula, so none was compared."], "structure": {"cell": {"a": 8.872, "c": 5.606}, "sites": [["Y", "2a", 0, 0, 0], ["Y", "8h", 0.201, 0.3997, 0], ["Ge", "2b", 0, 0, 0.5], ["S", "8h", 0.0999, 0.6982, 0]], "relaxed_in": "r²SCAN", "before_relaxation": {"source": "a calculated one from the Alexandria database", "space_group": "I4/m", "cell": {"a": 8.898, "c": 5.61}, "sites": [["Y", "2a", 0, 0, 0], ["Y", "8h", 0.2, 0.3996, 0], ["Ge", "2b", 0, 0, 0.5], ["S", "8h", 0.1005, 0.6984, 0]]}}, "values": {"formation_energy_eV_per_atom": -2.082, "energy_above_hull_meV_per_atom": 1, "cohesive_energy_eV_per_atom": 5.71, "band_gap_eV": 0.0, "states_at_fermi_level_per_eV_per_atom": 0.34, "unenhanced_sommerfeld_coefficient_mJ_per_K2_per_mol_of_atoms": 0.81, "density_g_per_cm3": 4.86, "volume_Å3_per_atom": 22.07, "magnetic_order": "none", "dimensions_of_bonding": 3, "is_polar": false, "nearest_neighbours_Å": {"Y–Ge": 2.8, "Y–S": 2.8}, "neighbours": {"Y1": "2 Ge at 2.80 Å and 4 S at 2.82 Å", "Y2": "5 S (3 at 2.80 and 2 at 2.81 Å) and 1 Ge at 2.80 Å", "Ge": "6 Y at 2.80 Å [octahedron]", "S": "6 Y (3 at 2.80, 2 at 2.81 and 1 at 2.82 Å)"}, "shortest_distances_of_other_pairs_Å": {"Y–Y": 3.96}, "lowest_mixture_of_other_formulas": [{"formula": "Y4GeS3", "space_group": "I4/mmm", "share_of_atoms": 0.8, "formation_energy_eV_per_atom": -2.038, "structure_is_by_analogy": true}, {"formula": "YS", "space_group": "Fm-3m", "share_of_atoms": 0.2, "formation_energy_eV_per_atom": -2.264, "structure_is_from": "the Materials Project"}], "energy_above_that_mixture_meV_per_atom": 1}, "notes_on_the_results": {"notes": ["Through its 4 S, Y1 shares edges with 4 Y, and corners with 12 Y (Y–S–Y 90 to 180°). Through its 5 S, Y2 shares edges with 8 Y, and corners with 9 Y (Y–S–Y 90 to 180°). That count leaves out Ge.", "The relaxed crystal is itself among the listed phases, one from Alexandria.", "No lower state came from starting with parallel spins."]}, "run_times": {"relaxation_and_ground_state": ["The learned potential PET-MAD, first guess at the structure, which DFT may not use (10 atoms): 12 s on 4 vCPUs (Intel Xeon).", "r²SCAN single point, 5 runs (10 atoms): from 11 s (45 k-points, spin-polarised) to 19 s (384 k-points) on 4 vCPUs (AMD EPYC), summing to 76 s.", "r²SCAN relaxation, 2 runs (10 atoms, 4 steps): 8 s (180 k-points) and 11 s (384 k-points) on 16 vCPUs (AMD EPYC).", "r²SCAN single point with band energies (10 atoms, 256 k-points, bands at 191 k-points): 12 s on 16 vCPUs (AMD EPYC).", "Together these used 14 vCPU-minutes."]}}